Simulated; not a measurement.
{"formula": "C13H13AgN4O4S", "space_group": "P-1", "property": "effective masses", "method": {"name": "r²SCAN+rVV10 without spin–orbit coupling or phonons, as the bare bands' conductivity masses, averaged over each edge's carriers at 300 K", "program": "The DFT code and BoltzTraP2 26.3.1"}, "notes": ["A carrier's mass is the harmonic mean over directions.", "The distance to the next band is the least at one k-point, among the states within 0.1 eV of the edge.", "A density-of-states mass gives the effective density of states at 300 K, and can lie under the conductivity mass where a band isn't parabolic.", "Values are capped at 50 mₑ. A heavier mass is only rough, and the interpolation's noise can make it far too light.", "Coordinates of k are in the reciprocal axes of the conventional cell.", "The remaining notes are on the crystal's structure and ground state.", "r²SCAN+rVV10 puts Cu's and Ag's filled d levels too high, so such a compound's gap is typically 0.6 to 1.1 eV too narrow, and can close."], "caution": "Some of these results are doubtful; see the notes after them.", "values": {"electron_mass_mₑ": "over 50", "electron_masses_by_direction_mₑ": {"at 27° from [1−10]": 31, "at 10° from [111]": "over 50", "at 14° from [01−1]": "over 50"}, "electron_density_of_states_mass_mₑ": 16, "effective_density_of_conduction_states_at_300_K_per_cm3": 1.6e+21, "conduction_bottom_at": "zone-boundary point k = (0.5, 0, 0)", "distance_to_the_next_conduction_band_eV": 0.01, "hole_mass_mₑ": 14, "hole_masses_by_direction_mₑ": {"at 11° from the normal to the bc plane": 8.6, "at 22° from c": 17, "at 22° from b": 29}, "hole_density_of_states_mass_mₑ": 7.4, "effective_density_of_valence_states_at_300_K_per_cm3": 5e+20, "valence_top_at": "zone-boundary point k = (0, 0, 0.5)", "distance_to_the_next_valence_band_eV": 0.07}, "structure": {"cell": {"a": 7.973, "b": 9.305, "c": 10.386, "alpha": 92.78, "beta": 71.92, "gamma": 77.19}, "sites": [["Ag", "2i", 0.192, 0.4472, 0.0894], ["C", "2i", 0.0605, 0.2712, 0.3524], ["C", "2i", 0.0893, 0.1575, 0.4327], ["C", "2i", 0.1047, 0.8142, 0.1422], ["C", "2i", 0.2307, 0.8425, 0.8451], ["C", "2i", 0.213, 0.5609, 0.4758], ["C", "2i", 0.2359, 0.0362, 0.3771], ["C", "2i", 0.276, 0.8761, 0.7114], ["C", "2i", 0.3121, 0.1435, 0.1712], ["C", "2i", 0.3293, 0.7115, 0.8725], ["C", "2i", 0.3513, 0.0277, 0.2438], ["C", "2i", 0.418, 0.7829, 0.6083], ["C", "2i", 0.4699, 0.6131, 0.7691], ["C", "2i", 0.4823, 0.3491, 0.3635], ["O", "2i", 0.1539, 0.4472, 0.8248], ["O", "2i", 0.2183, 0.6307, 0.3781], ["O", "2i", 0.2738, 0.2496, 0.8997], ["O", "2i", 0.295, 0.2431, 0.686], ["N", "2i", 0.0806, 0.6022, 0.6037], ["N", "2i", 0.1713, 0.2635, 0.2231], ["N", "2i", 0.242, 0.3126, 0.8027], ["N", "2i", 0.3358, 0.4313, 0.4734], ["H", "2i", -0.0091, 0.818, 0.1046], ["H", "2i", -0.0033, 0.1673, 0.5352], ["H", "2i", 0.0975, 0.5396, 0.6792], ["H", "2i", 0.0728, 0.7834, 0.2452], ["H", "2i", 0.1232, 0.9192, 0.9253], ["H", "2i", 0.1401, 0.9207, 0.1409], ["H", "2i", 0.203, 0.9793, 0.6888], ["H", "2i", 0.2592, 0.9468, 0.4374], ["H", "2i", 0.3111, 0.3786, 0.559], ["H", "2i", 0.3962, 0.1432, 0.0667], ["H", "2i", 0.4576, 0.8117, 0.5054], ["H", "2i", 0.4557, 0.4894, 0.209], ["H", "2i", 0.4686, 0.9349, 0.1983], ["S", "2i", 0.2992, 0.6698, 0.0419]], "relaxed_in": "r²SCAN+rVV10", "starting_structure": "a measured one from the Crystallography Open Database"}, "ground_state": {"method": "r²SCAN+rVV10", "program": "dft", "energy_above_hull_meV_per_atom": 314, "magnetic_order": "none"}, "notes_on_the_results": {"notes": ["Electrons, whose edge lies at the zone-boundary point k = (0.5, 0, 0): 31.3 mₑ at 27° from [1−10], 54 at 10° from [111] and 120 at 14° from [01−1], with a harmonic mean of 51. Their density-of-states mass, with all bands and valleys, is 16.2 mₑ. At the edge's own wavevector, the next band lies 0.06 eV higher. Among the states within 0.1 eV of the edge, that vertical distance falls to about 0.01 eV."], "on_the_method": {"known_error": "We have no test on bands as narrow as its electrons' and holes', whose masses depend strongly on the functional, and whose real carriers often hop as small polarons."}}, "run_times": {"this_property": ["r²SCAN+rVV10 single point with band energies, 5 runs (72 atoms, 18 k-points): from 10 s (bands at 1 k-point) to 93 s (bands at 320 k-points) on 16 vCPUs (AMD EPYC), summing to 4.3 min.", "BoltzTraP2, band interpolation and Boltzmann transport (72 atoms, 8 bands, 148 irreducible k-points): 3 s on 4 vCPUs (AMD EPYC).", "Together these used 68 vCPU-minutes."]}}